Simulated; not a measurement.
{"formula": "Al2Se3", "space_group": "P2_1/c", "property": "orbital make-up of the electronic states", "method": {"name": "r²SCAN+rVV10, with Löwdin's projections of the states", "program": "our DFT code", "known_error": "In our tests on 61 crystals, our DFT code and VASP agreed within 0.05 eV on a centre and 1 point on a share nine times in ten, but another choice of orbitals often changes a share by 10 to 60% of itself, and typically moves a centre by 0.1 eV, or by 0.3 for an early metal's d and 0.7 for a metal's p."}, "notes": ["Our DFT code projects the states on free atoms' orbitals, made orthogonal by Löwdin's method, and our own script averages over energy, so counts and shares are approximate.", "A shell's centre is the mean energy of the middle 80% of its filled states, over all its element's atoms, and its marks are the means around their 10% and 90% points. Its count includes its share of the bonds, so a formally empty shell has one too.", "Energies are from the valence-band top, and states are counted down to −17 eV. A shell may have gaps between its marks, so its centre is a mean and needn't be a level. Weight in a distant band can pull a mark far out, and the centre too.", "The shares of the highest filled and the lowest empty state are means over any states that are degenerate with them. Those within 0.3 eV can differ, since a flatter band nearby can outweigh that state.", "These states are calculated without spin–orbit coupling, which would split Se 4p.", "The remaining notes are on the crystal's structure and ground state.", "The gap in r²SCAN+rVV10 is typically 20 to 30% too narrow, by our tests."], "caution": "Some of these results are doubtful; see the notes after them.", "values": {"filled_shells": {"Al 3p": {"electrons_per_atom": 1.7, "centre_eV": null, "lower_mark_eV": null, "upper_mark_eV": -1.6}, "Se 4p": {"electrons_per_atom": 4.6, "centre_eV": -2.36, "lower_mark_eV": -5.1, "upper_mark_eV": -0.6}}, "shares_within_0.3_eV_of_the_valence_band_top_percent": {"Se 4p": 90, "Al 3p": 5, "the rest": 4}, "shares_within_0.3_eV_of_the_conduction_band_bottom_percent": {"Al 3p": 45, "Se 4p": 16, "the rest": 39}, "shares_of_the_highest_filled_state_percent": {"Se 4p": 93, "Al 3p": 4, "the rest": 3}, "shares_of_the_lowest_empty_state_percent": {"Se 4p": 19, "Al 3p": 5, "the rest": 76}}, "structure": {"cell": {"a": 6.651, "b": 11.991, "c": 13.11, "beta": 90.26}, "sites": [["Al", "4e", 0.0688, 0.0707, 0.3181], ["Al", "4e", 0.0831, 0.747, 0.812], ["Al", "4e", 0.4197, 0.0916, 0.6958], ["Al", "4e", 0.4298, 0.0927, 0.1725], ["Se", "4e", 0.0749, 0.0813, 0.1306], ["Se", "4e", 0.0811, 0.7387, 0.1355], ["Se", "4e", 0.0919, 0.0918, 0.6093], ["Se", "4e", 0.4131, 0.7414, 0.8951], ["Se", "4e", 0.4165, 0.075, 0.8724], ["Se", "4e", 0.4234, 0.0809, 0.3602]], "relaxed_in": "r²SCAN+rVV10", "starting_structure": "a guess, made by putting other elements into another crystal's structure, and relaxing or resizing it with learned potentials"}, "ground_state": {"method": "r²SCAN+rVV10", "program": "our DFT code", "energy_above_hull_meV_per_atom": 18, "magnetic_order": "none"}, "notes_on_the_results": {"notes": ["Part of Al 3p lies far down, among the s bands, which pull its lower mark down to −13.1 eV, and can pull its centre too, which comes out at −5.73 eV, so neither is given as a value.", "The rest of the states lies in shells that aren't named, such as most elements' outer s, or in no orbital, as between the atoms. At the lowest empty state it is so large that the named shells are a poor description.", "The remaining notes are on the crystal's structure and ground state.", "The crystal lies 18 meV per atom above another structure of this formula, one built by analogy with a form of GaCrSe₃, in space group Pnma.", "Another structure of this formula, a measured one (COD 2310488) in space group Cc, lies 12 meV per atom below the crystal."]}, "run_times": {"this_property": ["Our DFT code, r²SCAN+rVV10 single point with density of states (40 atoms, 36 k-points, 225-point k-mesh for the density of states): 2.8 min on 16 vCPUs (AMD EPYC)."]}}